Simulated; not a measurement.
{"series": "Rh(EtCp)(cod)* → Rh(cyclo[CH2CH2CHCHCH2CHCHCH])(EtCp)* + H* (EtCp is ethylcyclopentadienyl, C7H9) (cod is 1,5-cyclooctadiene, C8H12), on the clean faces of conductors", "what_changes": "the face", "about": "These values are gathered from the members' own records, and the series may have further members that aren't given here. A pair of members is compared in the methods that have both. The methods disagree on it if two put it in opposite orders, each by more than any stated margin, and it's otherwise too close to tell if one is within that margin. Signs are counted likewise. A percentage is null where the mean size is within the margin. Agreement between methods doesn't show that they're right.", "quantities": [{"quantity": "the reaction's energy, in eV", "methods_and_checks": ["Plane-wave PAW DFT. rev-vdW-DF2 made the structures and vibrations, from starts that learned potentials proposed, and r²SCAN+rVV10, optB88-vdW and RPBE are single points on those structures. optB88-vdW is close kin to rev-vdW-DF2, so their agreement shows little, and RPBE has no dispersion, so it binds large fragments too weakly. A star marks what is adsorbed. Each fragment is alone in its cell on a clean face, where a film that grows is crowded and rough. Energies are electronic, with no zero-point energy unless they say so. Against 9 binding energies of H, O and small molecules on Ru, Rh and Ir, derived from measurements, the mean absolute error was 0.33 eV (29% of the mean size) in rev-vdW-DF2, 0.49 (43%) in r²SCAN+rVV10, 0.33 (29%) in optB88-vdW and 0.29 (25%) in RPBE. In rev-vdW-DF2, all of them were too strong. RPBE's error is mostly that of NH₃ and two alkanes, which it binds too weakly or not at all. In rev-vdW-DF2, 7 differences between them of over 0.2 eV (0.61 on average) were 25% off, and 100% had the right sign. So rev-vdW-DF2 missed our pass mark (0.2 eV and 25%, with differences under 50% off and 85% right in sign). Trends between faces are barely tested. No measured case had a halogen, a precursor or a large ligand, or was on Mo or a compound. In all 26 whole reactions that were checked against tabulated enthalpies (of metal halides, carbonyls and RuO₄), all four methods put the way from the gaseous precursor to the film too far uphill, by a mean 1.6 to 1.9 eV a molecule (47% to 57% of the mean size). Their spread doesn't show this error, and how it's shared among the steps is unknown."], "members": [{"member": "Rh(100)", "note": "Rh(EtCp)(cod)* is taken as it lands from the gas, with no full bond from its Rh to the slab. A form with one may be much lower, and may be the one in which it lands on another face. Rh(cyclo[CH2CH2CHCHCH2CHCHCH])(EtCp)* is 0.14 eV higher in rev-vdW-DF2 in the lowest pose found with no bond past the usual limit.", "rev-vdW-DF2": -1.99, "r²SCAN+rVV10": -2.34, "optB88-vdW": -1.76, "RPBE": -0.74}, {"member": "Rh(111)", "note": "Rh(EtCp)(cod)* is taken as it lands from the gas, with no full bond from its Rh to the slab. A form with one may be much lower, and may be the one in which it lands on another face. Rh(cyclo[CH2CH2CHCHCH2CHCHCH])(EtCp)* has a ring that lies on the slab, and holds its Rh by only one carbon, so it's well on the way to splitting.", "rev-vdW-DF2": -1.77, "r²SCAN+rVV10": -2.12, "optB88-vdW": -1.59, "RPBE": -0.25}, {"member": "Rh(211)", "note": "Rh(EtCp)(cod)* has a ring that lies on the slab, and holds its Rh by only one carbon, so it's well on the way to splitting. Rh(cyclo[CH2CH2CHCHCH2CHCHCH])(EtCp)* has a ring that lies on the slab, and holds its Rh by only one carbon, so it's well on the way to splitting.", "rev-vdW-DF2": -1.03, "r²SCAN+rVV10": -1.14, "optB88-vdW": -1.02, "RPBE": -0.86}], "agreement": {"margin": 0.05, "all methods but RPBE": {"on_each_member's_sign": {"agree": 3, "disagree": 0}, "on_each_pair's_order": {"agree": 3, "disagree": 0}}, "all methods": {"on_each_member's_sign": {"agree": 3, "disagree": 0}, "on_each_pair's_order": {"agree": 1, "disagree": 2}}, "r²SCAN+rVV10 against rev-vdW-DF2": {"on_each_member's_sign": {"agree": 3, "disagree": 0}, "on_each_pair's_order": {"agree": 3, "disagree": 0}, "mean_difference": -0.27, "mean_absolute_difference_as_percent_of_the_mean_size": 16.9, "mean_absolute_difference_in_changes_between_members_as_percent_of_their_mean_size": 25.0}, "optB88-vdW against rev-vdW-DF2": {"on_each_member's_sign": {"agree": 3, "disagree": 0}, "on_each_pair's_order": {"agree": 3, "disagree": 0}, "mean_difference": 0.14, "mean_absolute_difference_as_percent_of_the_mean_size": 8.8, "mean_absolute_difference_in_changes_between_members_as_percent_of_their_mean_size": 22.9}, "RPBE against rev-vdW-DF2": {"on_each_member's_sign": {"agree": 3, "disagree": 0}, "on_each_pair's_order": {"agree": 1, "disagree": 2}, "mean_difference": 0.98, "mean_absolute_difference_as_percent_of_the_mean_size": 61.4, "mean_absolute_difference_in_changes_between_members_as_percent_of_their_mean_size": 140.6}}}, {"quantity": "the barrier, as the rise from the reactants to the highest of them, the top and the products, in eV", "methods_and_checks": ["Plane-wave PAW DFT. rev-vdW-DF2 made the structures and vibrations, from starts that learned potentials proposed, and r²SCAN+rVV10, optB88-vdW and RPBE are single points on those structures. optB88-vdW is close kin to rev-vdW-DF2, so their agreement shows little, and RPBE has no dispersion, so it binds large fragments too weakly. A star marks what is adsorbed. Each fragment is alone in its cell on a clean face, where a film that grows is crowded and rough. Energies are electronic, with no zero-point energy unless they say so. Against 15 barriers of small molecules on Ru, Rh, Ir and NiAl, derived from measurements (three are those of functionals that match molecular beams, one of them RPBE), the mean absolute error was 0.41 eV (46% of the mean size) in rev-vdW-DF2, 0.50 (55%) in r²SCAN+rVV10, 0.35 (39%) in optB88-vdW and 0.16 (18%) in RPBE. On average rev-vdW-DF2 put the 7 from the gas 0.56 eV (77%) too low, the 5 splittings on the surface 0.29 eV (31%) too low and the 3 recombinations 0.28 eV (22%) too high. In rev-vdW-DF2, 29 differences between them of over 0.2 eV (0.87 on average) were 58% off, and 86% had the right sign. So rev-vdW-DF2 missed our pass mark (0.2 eV and 25%, with differences under 50% off and 85% right in sign). RPBE met it. Trends between faces are barely tested. No measured case had a halogen, a precursor or a large ligand, or was on Mo or a silicide. In all 26 whole reactions that were checked against tabulated enthalpies (of metal halides, carbonyls and RuO₄), all four methods put the way from the gaseous precursor to the film too far uphill, by a mean 1.6 to 1.9 eV a molecule (47% to 57% of the mean size). Their spread doesn't show this error, and how it's shared among the steps is unknown."], "members": [{"member": "Rh(100)", "note": "Rh(EtCp)(cod)* is taken as it lands from the gas, with no full bond from its Rh to the slab. A form with one may be much lower, and may be the one in which it lands on another face. Rh(cyclo[CH2CH2CHCHCH2CHCHCH])(EtCp)* is 0.14 eV higher in rev-vdW-DF2 in the lowest pose found with no bond past the usual limit. ", "rev-vdW-DF2": 0.0, "r²SCAN+rVV10": 0.0, "optB88-vdW": 0.0, "RPBE": 0.31}, {"member": "Rh(111)", "note": "Rh(EtCp)(cod)* is taken as it lands from the gas, with no full bond from its Rh to the slab. A form with one may be much lower, and may be the one in which it lands on another face. Rh(cyclo[CH2CH2CHCHCH2CHCHCH])(EtCp)* has a ring that lies on the slab, and holds its Rh by only one carbon, so it's well on the way to splitting.", "rev-vdW-DF2": 0.65, "r²SCAN+rVV10": 0.65, "optB88-vdW": 0.65, "RPBE": 0.82}, {"member": "Rh(211)", "note": "Rh(EtCp)(cod)* has a ring that lies on the slab, and holds its Rh by only one carbon, so it's well on the way to splitting. Rh(cyclo[CH2CH2CHCHCH2CHCHCH])(EtCp)* has a ring that lies on the slab, and holds its Rh by only one carbon, so it's well on the way to splitting.", "rev-vdW-DF2": 0.49, "r²SCAN+rVV10": 0.53, "optB88-vdW": 0.55, "RPBE": 0.51}], "agreement": {"margin": 0.05, "all methods but RPBE": {"on_each_member's_sign": {"agree": 2, "disagree": 0, "too_close_to_tell": 1}, "on_each_pair's_order": {"agree": 3, "disagree": 0}}, "all methods": {"on_each_member's_sign": {"agree": 2, "disagree": 0, "too_close_to_tell": 1}, "on_each_pair's_order": {"agree": 3, "disagree": 0}}, "r²SCAN+rVV10 against rev-vdW-DF2": {"on_each_member's_sign": {"agree": 2, "disagree": 0, "too_close_to_tell": 1}, "on_each_pair's_order": {"agree": 3, "disagree": 0}, "mean_difference": 0.0133, "mean_absolute_difference_as_percent_of_the_mean_size": 3.5, "mean_absolute_difference_in_changes_between_members_as_percent_of_their_mean_size": 6.2}, "optB88-vdW against rev-vdW-DF2": {"on_each_member's_sign": {"agree": 2, "disagree": 0, "too_close_to_tell": 1}, "on_each_pair's_order": {"agree": 3, "disagree": 0}, "mean_difference": 0.02, "mean_absolute_difference_as_percent_of_the_mean_size": 5.3, "mean_absolute_difference_in_changes_between_members_as_percent_of_their_mean_size": 9.2}, "RPBE against rev-vdW-DF2": {"on_each_member's_sign": {"agree": 2, "disagree": 0, "too_close_to_tell": 1}, "on_each_pair's_order": {"agree": 3, "disagree": 0}, "mean_difference": 0.167, "mean_absolute_difference_as_percent_of_the_mean_size": 43.9, "mean_absolute_difference_in_changes_between_members_as_percent_of_their_mean_size": 44.6}}}]}